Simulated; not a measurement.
{"material": "A free film of α (corundum, R-3c) Al2O3 with (0001) faces, 6 layers of cations thick, at its crystal's own lattice, bare", "series": ["A free film of α (corundum, R-3c) Al2O3 with (0001) faces, at its crystal's own lattice, bare. What changes is the thickness.", "A free film of a compound in the phase α (corundum, R-3c) with (0001) faces, 6 layers of cations thick, at its crystal's own lattice, bare. What changes is the compound."], "method": "Plane-wave PAW DFT in VASP 6.6.1, with static nuclei and a 600 eV cutoff, on a neutral periodic film of Al12O18 with 14 Å of vacuum and a dipole correction. It was cut from the crystal's r²SCAN+rVV10 structure (indexed on a cell of 4.750, 4.750 and 12.963 Å at 90.0°, 90.0° and 120.0°), with a face of 4.750 × 4.750 Å at 60.0°. Energies are on a 3×3 k-mesh. Levels are on a 4×4 one with Γ, which can miss a band's edge, and so are HSE06's energies, as differences from r²SCAN+rVV10's. One-shot HSE06 is HSE06's energy and levels on r²SCAN+rVV10's orbitals, without self-consistency. There is no vibrational energy, substrate or electrode. The learned potential PET-MAD, with an electrostatic term of ours, relaxed 542 arrangements of a face on 3 cuts of the crystal, with the inside held, and then 20 whole films. With its steps, r²SCAN+rVV10 relaxed 1 structure. No larger cell was searched, and no other phase unless the film fell into it. Every atom was free, with no symmetry. The other functionals' values are single points on that structure and on its crystal's. By our own marks, a film keeps its phase if at most a twentieth of its middle layers' bonds break, as few are new, and as vectors they lie within 0.35 Å of the crystal's on average. A bond that moves by over 1.2 Å counts as broken.", "known_errors": ["r²SCAN+rVV10's bare surface energies, as means over Wulff shapes, against 17 measured on oxides, nearly all by calorimetry on powders: 28% off on average (our mark is 25%), and 7 are too large in size; the changes between them are 79% off (mark 50%), and 37 of 49 go the right way. This missed our marks. The measurements disagree too: monoclinic ZrO2 has 3.45 J/m² by its heat of solution (Radha et al., 2009), and 1.93 by that of adsorbing water (Drazin and Castro, 2015).", "r²SCAN+rVV10's shifts of the outer atoms, against 18 from diffraction on TiO2, Al2O3, MgO and ZnO: 64% off on average (our mark is 40%), and 12 are too large in size; 16 of 18 have the right sign. This missed our marks.", "The crystals' ionisation energies in HSE06, one-shot or self-consistent, against 9 from photoemission on oxides and GaN: 7% off on average (our mark is 10%), and 3 are too large in size; the changes between them are 71% off (mark 50%), and 24 of 27 go the right way. This missed our marks.", "A search with twice the effort, from another seed, found a lower form, by over 0.02 J/m², in 0 of 40 bare films that keep their phase. The largest gain was 0.00 J/m², or 0% of their mean surface energy.", "The records give the forms so found, but a film with no such start may have missed as much.", "In PBEsol, Quantum ESPRESSO's energies for each area differ from VASP's by 1.1% on average, in 82 of our bare films.", "On average over the 27 of our bare Al2O3 films that had both, one-shot HSE06 differs from self-consistent HSE06 by 0.2% in the energy for each area, +0.06 eV (+0.8%) in the ionisation energy and -0.01 eV (-0.2%) in the gap."], "thickness_at_the_crystal's_density_nm": 1.3, "r²SCAN+rVV10_phase": "Of the 48 bonds that its middle has as cut, it has broken 0, and it has made 0 new. As vectors they lie 0.05 Å from the crystal's. The coordination there is 5.8. So it keeps its phase.", "energies": {"about": "The film's energy over that of its crystal, for the area of its two faces, so it's their mean.", "surface_energy_J_per_m2": {"r²SCAN+rVV10": 2.15, "r²SCAN": 1.919, "PBEsol": 1.854, "LDA": 2.026, "one-shot HSE06": 1.745, "spread_as_percent_of_the_main_value": 19}, "the_compound's_usual_phase": "α (corundum, R-3c)", "the_film's_energy_over_that_phase's_crystal_meV_per_cation": {"r²SCAN+rVV10": 436.9, "r²SCAN": 390.0, "PBEsol": 376.8, "LDA": 411.8, "one-shot HSE06": 354.7}}, "r²SCAN+rVV10_stress": {"about": "The film's stress beyond its crystal's, as the mean of its two faces. It's positive where a face would shrink, and x is along the cell's first axis.", "surface_stress_N_per_m": {"xx": -4.46, "yy": -4.45, "xy": 0.0}}, "levels_eV": {"the_top's_vacuum_over_the_bottom's": {"r²SCAN+rVV10": -0.01, "r²SCAN": -0.01, "PBEsol": -0.01, "LDA": -0.01}, "about_the_edges": "Against the vacuum beside each face. The film's own edges are its last filled and first empty levels, wherever in the film they lie. The crystal's edges are those of the bulk, placed by the mean potential at the middle layers' cations, so they leave out surface states and confinement.", "the_film's_own_edges": {"r²SCAN+rVV10": {"top": {"ionisation_energy": 6.65, "electron_affinity": 1.25}, "bottom": {"ionisation_energy": 6.65, "electron_affinity": 1.26}, "gap": 5.39}, "one-shot HSE06": {"top": {"ionisation_energy": 7.48, "electron_affinity": 1.2}, "bottom": {"ionisation_energy": 7.48, "electron_affinity": 1.21}, "gap": 6.27}}, "the_crystal's_edges": {"r²SCAN+rVV10": {"top": {"ionisation_energy": 6.79, "electron_affinity": -0.4}, "bottom": {"ionisation_energy": 6.8, "electron_affinity": -0.39}, "gap": 7.19}, "one-shot HSE06": {"top": {"ionisation_energy": 7.6, "electron_affinity": -0.54}, "bottom": {"ionisation_energy": 7.61, "electron_affinity": -0.53}, "gap": 8.14}}}, "r²SCAN+rVV10_structure": {"about": "Coordinations are Hoppe's effective ones, with their weighted bond lengths. An anion's charge is Bader's, with its hydrogens'. A face's anions are those down to 1.2 Å under its outer layer of cations. As cut, each layer has cations at more than one height, and the spacings are between the layers' mean heights, not between single planes.", "space_group_within_0.05_A": "P-3", "its_cut_leaves_two_like_faces": true, "the_crystal": {"coordination": 5.8, "bond_A": 1.899, "bader_charge_e": 2.52, "anions": ["6 O on 4 cations at 1.91 Å, -1.68 e"]}, "layers_of_cations_from_the_top": {"coordination": [4.3, 5.9, 5.8, 5.8, 5.9, 4.3], "bond_A": [1.798, 1.9, 1.902, 1.902, 1.9, 1.798], "bader_charge_e": [2.48, 2.52, 2.52, 2.52, 2.52, 2.48]}, "spacings_between_them_A": [2.225, 2.188, 2.225], "their_changes_from_the_crystal's_percent": [-20.5, 3.0, 1.3, 3.0, -20.5], "each_face's_anions_and_any_foreign_ones_inside": {"top": ["3 O on 3 cations at 1.79 Å, -1.65 e"], "bottom": ["3 O on 3 cations at 1.79 Å, -1.65 e"]}, "cell_A": [[4.75, 0.0, 0.0], [2.375, 4.113, 0.0], [0.0, 0.0, 25.1]], "fractional_positions": {"Al": "0.3373 0.3326 0.7210; 0.6707 0.6659 0.6803; 0.0040 0.9992 0.6698; 0.3374 0.3325 0.5946; 0.6707 0.6659 0.5770; 0.0041 0.9992 0.5102; 0.3374 0.3325 0.4898; 0.6708 0.6658 0.4230; 0.0042 0.9991 0.4054; 0.3375 0.3324 0.3302; 0.6709 0.6658 0.3197; 0.0042 0.9991 0.2790", "O": "0.3276 0.6913 0.7152; 0.9884 0.3229 0.7152; 0.6960 0.9836 0.7152; 0.6702 0.3551 0.6297; 0.9821 0.6654 0.6297; 0.3599 0.9772 0.6297; 0.3388 0.6383 0.5430; 0.0303 0.3339 0.5430; 0.6431 0.0254 0.5430; 0.3112 0.9978 0.4570; 0.6984 0.3062 0.4570; 0.0028 0.6934 0.4570; 0.3595 0.6663 0.3702; 0.9817 0.3544 0.3702; 0.6714 0.9766 0.3702; 0.3532 0.0088 0.2848; 0.6455 0.3481 0.2848; 0.0139 0.6404 0.2848"}}, "run_times": ["a crystal's r²SCAN+rVV10 relaxation in VASP, with steps from PET-MAD (10 atoms): 409 s on 8 vCPUs (AMD EPYC).", "a search of the faces with the learned potential PET-MAD, 4 runs (30 atoms): 85 to 156 s each on 16 vCPUs (AMD EPYC, Intel Xeon).", "a film's r²SCAN+rVV10 relaxation in VASP, with steps from PET-MAD (30 atoms): 227 s on 16 vCPUs (AMD EPYC).", "relaxations with the learned potential PET-MAD (30 atoms): 21 s on 8 vCPUs (AMD EPYC).", "a film's single points in VASP, in r²SCAN+rVV10, r²SCAN, PBEsol and the LDA, with Bader's charges by critic2 (30 atoms): 508 s on 16 vCPUs (AMD EPYC).", "a film's one-shot HSE06 single point in VASP, after one in r²SCAN+rVV10 (30 atoms): 240 s on 16 vCPUs (AMD EPYC).", "a crystal's single points in VASP, in r²SCAN+rVV10, r²SCAN, PBEsol and the LDA, with Bader's charges by critic2, 2 runs (10 atoms): 139 to 185 s each on 8 vCPUs (AMD EPYC).", "a crystal's one-shot HSE06 single point in VASP, after one in r²SCAN+rVV10 (10 atoms): 135 s on 16 vCPUs (AMD EPYC).", "a crystal's one-shot HSE06 single point in VASP, after one in r²SCAN+rVV10 (10 atoms): 212 s on 8 vCPUs (AMD EPYC)."]}